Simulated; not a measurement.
{"formula": "HfIrGe", "space_group": "P-62m", "property": "orbital make-up of the electronic states", "method": {"name": "r²SCAN, with Löwdin's projections of the states", "program": "our DFT code", "known_error": "In our tests on 61 crystals, our DFT code and VASP agreed within 0.05 eV on a centre and 1 point on a share nine times in ten, but another choice of orbitals often changes a share by 10 to 60% of itself, and typically moves a centre by 0.1 eV, or by 0.3 for an early metal's d and 0.7 for a metal's p."}, "notes": ["Our DFT code projects the states on free atoms' orbitals, made orthogonal by Löwdin's method, and our own script averages over energy, so counts and shares are approximate.", "A shell's centre is the mean energy of the middle 80% of its filled states, over all its element's atoms, and its marks are the means around their 10% and 90% points. Its count includes its share of the bonds, so a formally empty shell has one too.", "Energies are from the Fermi level, and states are counted down to −12 eV, or −17 for Hf 5d, Ge 4s and Ge 4p. A shell may have gaps between its marks, so its centre is a mean and needn't be a level. Weight in a distant band can pull a mark far out, and the centre too.", "Densities of states are of both spins, and are converged to about 5%, except beside narrow peaks and in dips. Those at the Fermi level are averaged over about 0.1 eV, so beside a steep edge they take in its tail.", "The rest of the states lies in shells that aren't named, such as most elements' outer s, or in no orbital, as between the atoms. Most metals' empty p shells aren't projected on, so their neighbours' counts and shares take in part of that weight.", "These states are calculated without spin–orbit coupling, which would split Hf 5d and Ir 5d."], "caution": "The crystal's structure or ground state is in some doubt; see the notes after the results.", "structure": {"cell": {"a": 6.522, "c": 3.998}, "sites": [["Hf", "3f", 0.4264, 0, 0], ["Ir", "3g", 0.7528, 0, 0.5], ["Ge", "1a", 0, 0, 0], ["Ge", "2d", "1/3", "2/3", 0.5]], "relaxed_in": "r²SCAN", "starting_structure": "a calculated one from the Alexandria database"}, "values": {"filled_shells": {"Hf 5d": {"electrons_per_atom": 3.1, "centre_eV": -3.21, "lower_mark_eV": -7.9, "upper_mark_eV": -0.7}, "Ir 5d": {"electrons_per_atom": 8.0, "centre_eV": -3.64, "lower_mark_eV": -6.1, "upper_mark_eV": -1.6}, "Ge 4s": {"electrons_per_atom": 1.3, "centre_eV": -10.37, "lower_mark_eV": -11.7, "upper_mark_eV": -5.6}, "Ge 4p": {"electrons_per_atom": 3.0, "centre_eV": -4.49, "lower_mark_eV": -7.0, "upper_mark_eV": -1.5}}, "states_at_the_fermi_level_per_eV_per_atom": 0.52, "mean_states_per_eV_per_atom_in_ranges_from_the_fermi_level": {"−1.5 to 0 eV": 0.37, "−0.3 to 0 eV": 0.41, "0 to 0.3 eV": 0.44, "0 to 1.5 eV": 0.53}, "shares_at_the_fermi_level_percent": {"Hf 5d": 50, "Ir 5d": 33, "Ge 4p": 10, "Ge 4s": 2, "the rest": 6}, "states_at_the_fermi_level_per_eV_per_atom_of_its_element": {"Hf 5d": 0.78, "Ir 5d": 0.51, "Ge 4s": 0.034, "Ge 4p": 0.15}}, "ground_state": {"method": "r²SCAN", "program": "our DFT code", "energy_above_hull_meV_per_atom": 9, "magnetic_order": "none"}, "notes_on_the_results": {"notes": ["Within 1.5 eV of the Fermi level the density of states, per eV and atom and averaged over about 0.1 eV, is highest (0.72) at +1.40 eV. Within 1.5 eV of the Fermi level it is lowest (0.23) at −0.45 eV.", "The remaining notes are on the crystal's structure and ground state.", "The crystal lies 9 meV per atom above another structure of this formula, one from the Materials Project in space group Pnma."]}, "run_times": {"this_property": ["Our DFT code, r²SCAN single point with density of states (9 atoms, 441 k-points, 2,448-point k-mesh for the density of states): 24 s on 16 vCPUs (AMD EPYC)."]}}